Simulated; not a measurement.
{"formula": "K4Sr2SnP4", "space_group": "Cc", "property": "refractive index and optical absorption", "method": {"name": "r²SCAN+rVV10 by independent particles, moved to HSE06's gap, without excitons, local fields, phonons or spin–orbit coupling", "program": "dft", "known_error": "In our tests on 54 crystals with direct gaps over 1.2 eV, it missed the refractive index measured below the gap by 3% on average, while Abbe numbers were about a quarter too high, and absorption near the edge was often only half the measured."}, "notes": ["The onsets share the error of HSE06's gap. In our tests on 150 semiconductors to which it gave 1 to 4 eV, HSE06 missed the measured gap by 0.3 eV on average, and was up to about 1 eV too narrow in ionic ones.", "The remaining notes are on the crystal's structure and ground state.", "The gap in r²SCAN+rVV10 is typically 20 to 30% too narrow, by our tests."], "caution": "Some of these results are doubtful; see the notes after them.", "values": {"refractive_index_at_long_wavelengths": 2.47, "electronic_permittivity": 6.11, "refractive_index_at_589_nm": 2.8, "refractive_index_at_589_nm_by_polarisation": {"at 24° from a": 2.78, "at 21° from c": 2.8, "along b": 2.83}, "birefringence_at_long_wavelengths": 0.054, "birefringence_at_589_nm": 0.048, "abbe_number": null, "onset_of_direct_absorption_at_1_per_μm_eV": 1.71, "onset_above_band_gap_eV": 0.13, "onset_of_direct_absorption_at_10_per_μm_eV": 2.63, "direct_absorption_at_589_nm_per_μm": 5.1, "efficiency_of_an_ideal_solar_cell_0.5_μm_thick_by_direct_absorption_percent": 27.0}, "structure": {"cell": {"a": 10.172, "b": 17.504, "c": 7.516, "beta": 93.62}, "sites": [["K", "4a", 0, 0.0716, 0], ["K", "4a", 0.0144, 0.2649, 0.8516], ["K", "4a", 0.0907, 0.4269, 0.5687], ["K", "4a", 0.297, 0.3541, 0.0408], ["Sr", "4a", 0.097, 0.233, 0.3435], ["Sr", "4a", 0.3037, 0.0254, 0.3562], ["Sn", "4a", 0.2995, 0.1654, 0.7382], ["P", "4a", 0.0043, 0.4055, 0.152], ["P", "4a", 0.1014, 0.0942, 0.5967], ["P", "4a", 0.2896, 0.1575, 0.0773], ["P", "4a", 0.3064, 0.3008, 0.6288]], "relaxed_in": "r²SCAN+rVV10", "starting_structure": "a guess, made by putting other elements into another crystal's structure, and relaxing or resizing it with learned potentials"}, "ground_state": {"method": "r²SCAN+rVV10", "program": "dft", "energy_above_hull_meV_per_atom": 0, "magnetic_order": "none"}, "notes_on_the_results": {"notes": ["Every transition is moved up by 0.45 eV, which makes the least direct gap 1.58 eV, as in HSE06. That is also its band gap.", "The transition across r²SCAN+rVV10's least direct gap, at Γ, is weak: its Kane energy 2|p|²/m is 0.95 eV, as a mean over polarisations. The first transition at that point whose mean Kane energy is 1 eV or more lies 0.24 eV higher.", "Some polarisation reaches 1 per μm at 1.60 eV, and at 1.82 eV all of them do, a spread of 0.22 eV. The first polarisation lies at 14° from c and the last at 12° from a, 89° apart.", "Up to 9 eV, the mean ε₂, smoothed by 0.1 eV, has a peak of 9.3 at 4.5 eV.", "Light of 589 nm lies above the direct gap, so the index there is the real part of a complex one, which we haven't tested and which can change fast with the wavelength. The mean index rises by 0.0900 from 656 to 486 nm, for an Abbe number of 20.0, which doesn't count, since the crystal absorbs at or near those wavelengths.", "Sunlight (AM1.5G) offers 26.3 mA/cm² above the band gap of 1.58 eV, of which a film 500 nm thick on a mirror, with no reflection at its front, absorbs 23.0. With only the radiative loss of a perfect absorber with that gap, a film's efficiency would be 27.0%."]}, "run_times": {"this_property": ["HSE06 single point with band energies (22 atoms, 24 k-points, bands at 4 k-points): 60 s on 32 vCPUs (Intel Xeon).", "r²SCAN+rVV10 single point with independent-particle optics (22 atoms, 36 k-points, 227 bands, k·p interpolation between the k-points): 83 s on 16 vCPUs (Intel Xeon).", "r²SCAN+rVV10 single point with independent-particle optics (22 atoms, 36 k-points, 1 k-point for the optics, 55 empty bands): 51 s on 16 vCPUs (Intel Xeon).", "Together these used 68 vCPU-minutes."]}}